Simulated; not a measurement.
{"formula": "Sr4Cu3Mn2O4S4", "space_group": "Ibam", "property": "Bader charges", "method": {"name": "r²SCAN, with Bader's analysis of the density", "program": "our DFT code", "known_error": "In our tests on over 100 crystals, our DFT code's and VASP's mean charges of an element differed by 0.01 e in the median, and by about 0.3 e at most, in perchlorates, where our DFT code's match a calculation with all the electrons."}, "notes": ["A Bader charge is not an oxidation state: in a salt it's usually smaller, and in an alloy it also counts how the atoms share the space.", "Our own script averages the atoms' charges, and gives any maximum of the density on a bond between two like atoms of a non-metal or metalloid to those atoms.", "Electrons between the atoms, as in an electride, count as an atom's unless the density has a maximum there.", "The remaining notes are on the crystal's structure and ground state.", "r²SCAN can give a metal moments that are too large, or that the real one lacks, and can choose the wrong order."], "caution": "The crystal's structure or ground state is in some doubt; see the notes after the results.", "values": {"mean_charges_e": {"Sr": 1.53, "Cu": 0.41, "Mn": 1.52, "O": -1.39, "S": -1.21}, "mean_basin_volumes_Å3": {"Sr": 16.3, "Cu": 13.0, "Mn": 9.7, "O": 12.9, "S": 24.8}}, "structure": {"cell": {"a": 5.643, "b": 11.289, "c": 17.221}, "sites": [["Sr", "16k", 0.2435, 0.3763, 0.0999], ["Cu", "4a", 0, 0, 0.25], ["Cu", "8g", 0, 0.2553, 0.25], ["Mn", "8j", 0.2453, 0.1259, 0], ["O", "4c", 0, 0, 0], ["O", "4d", 0.5, 0, 0], ["O", "8j", 0.007, 0.7503, 0], ["S", "16k", 0.2419, 0.1271, 0.1718]], "relaxed_in": "r²SCAN", "starting_structure": "a calculated one from the Materials Project"}, "ground_state": {"method": "r²SCAN", "program": "our DFT code", "energy_above_hull_meV_per_atom": 21, "magnetic_order": "antiferromagnetic", "kind_of_order_is_decided_in_this_method": false}, "notes_on_the_results": {"notes": ["The remaining notes are on the crystal's structure and ground state.", "The magnetic order is undecided, since the lowest states are too close to rank with confidence."]}, "run_times": {"this_property": ["Our DFT code, r²SCAN single point with Bader charges (68 atoms, 96 k-points, spin-polarised): 7.8 min on 16 vCPUs (AMD EPYC)."]}}